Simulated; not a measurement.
{"material": "amorphous Hf₆₁Ti₁₇Nb₁₂Ta₁₀ oxide", "family": "amorphous high-κ oxides", "design": {"base": "Hf", "second": "Nb", "second_percent": 12, "third": "Ti", "third_percent": 17, "fourth": "Ta", "fourth_percent": 10, "nitrogen": 0}, "nominal_atomic_percent": {"Hf": 19.61, "Nb": 3.86, "O": 67.85, "Ta": 3.22, "Ti": 5.47}, "method": "One cell of this glass, which learned potentials quenched from the melt and DFT then relaxed. One cell's values scatter about the glass's. Springs kept the hot anions from pairing. So fast a quench leaves more disorder than a real glass has, and the composition may really crystallise or unmix. VASP then calculated the cells in r²SCAN+rVV10 at one k-point, without spin. A cell counts as relaxed if no force is over 0.15 eV/Å. A learned potential proposes how the ions follow a strain or a field, and directions in which it slides are pinned. That can leave one cell's modulus a fifth too high. The moduli are Voigt's averages, an upper bound. Neighbours are counted within 1.32 times the cation's usual distance to its three nearest anions, and their means are over the cations. The mean bond length averages each kind of bond's median. The formation energy is from the elements' crystals and molecules, whose runs had their own cutoff and k-meshes, with no correction. The electrons' responses are plain r²SCAN's. The spectrum is of independent electrons on a finer mesh, with the empty bands raised by HSE06's shift. Tauc's line is fitted where α is 30,000 to 200,000 per cm, and no gap is given where it ends well below the cells' lowest transitions. The index is at 633 nm, from ε∞ in a finite field, with that spectrum's dispersion.", "check_against_measurements": {"summary": "Against measurements on dense films and bulk glasses of oxides and oxynitrides, this method's mean error, and its root-mean-square error in a change, were: density 1% low and 5% (45 cases); Young's modulus 18% low and 21% (29 cases); index 1% high and 3% (34 cases); dielectric constant κ 3% low and 37% (76 cases); Tauc gap 13% low and 23% (31 cases, and 1 with no value). Over amorphous materials of all sorts, they were 1% high and 2% for 50 bond lengths, and 1% high and 13% for 53 coordination numbers. No formation energy or thermal conductivity was compared.", "properties": {"density": {"bar": "met", "least_change_taken_as_resolved": "12%"}, "Young's modulus": {"bar": "missed, with an error in a change of 21% (23% among films), against a bar of 11% and 64% for predicting no change", "least_change_taken_as_resolved": "26%"}, "refractive index": {"bar": "missed, with an error in a change of 4.1% among films, against a bar of 3.5% and 19% for predicting no change", "least_change_taken_as_resolved": "7%"}, "dielectric constant κ": {"bar": "missed, with an error in a change of 37% (45% among films), against a bar of 15% and 90% for predicting no change", "least_change_taken_as_resolved": "57%"}, "Tauc gap": {"bar": "missed, with an error in a change of 23%, against a bar of 9% and 39% for predicting no change", "least_change_taken_as_resolved": "26%"}, "mean bond length": {"bar": "missed, with an error in a change of 2.7% among films, against a bar of 2% and 22% for predicting no change", "least_change_taken_as_resolved": "4%"}, "mean coordination number": {"bar": "missed, with an error in a change of 13% (15% among films), against a bar of 10% and 69% for predicting no change", "least_change_taken_as_resolved": "17%"}}}, "atoms_in_the_cell": {"Hf": 20, "Nb": 4, "O": 67, "Ta": 2, "Ti": 6}, "density_g_per_cm3": 8.065, "youngs_modulus_gpa": 163.102, "mean_coordination": 6.312, "mean_bond_length_angstrom": 2.065, "formation_energy_ev_per_atom": -3.496, "static_dielectric_constant": 23.494, "refractive_index": 2.226, "tauc_gap_ev": 4.22, "bulk_modulus_gpa": 147.807, "shear_modulus_gpa": 61.965, "electronic_dielectric_constant": 4.758, "hse06_gap_between_levels_at_gamma_ev": 4.22, "failures": [], "structure_from_the_learned_potential": {"cubic_cell_side_angstrom": 10.546, "positions_angstrom": {"Hf": [[5.062, 3.633, 0.126], [9.951, 7.377, 9.548], [9.904, 4.152, 0.973], [7.903, 6.588, 1.987], [5.008, 5.895, 3.046], [1.158, 10.354, 5.169], [6.332, 4.344, 5.444], [7.252, 1.188, 5.788], [2.343, 5.427, 0.236], [1.835, 2.112, 2.374], [4.972, 7.256, 10.104], [10.178, 9.936, 2.392], [9.262, 3.479, 4.255], [5.188, 9.43, 3.681], [4.708, 0.383, 0.49], [7.741, 9.598, 10.354], [5.109, 2.164, 3.28], [0.944, 10.359, 10.075], [10.11, 2.503, 7.368], [1.996, 3.39, 5.499]], "Nb": [[6.7, 8.566, 6.99], [0.652, 6.361, 3.779], [2.688, 2.145, 8.69], [4.295, 5.934, 7.03]], "O": [[6.84, 3.283, 9.501], [5.942, 6.908, 1.443], [6.296, 2.872, 1.569], [3.156, 3.778, 9.759], [4.901, 4.057, 3.939], [6.786, 0.861, 10.291], [7.644, 9.121, 8.447], [3.608, 9.775, 1.929], [1.302, 8.332, 9.373], [5.221, 8.879, 5.733], [5.212, 6.128, 5.342], [3.299, 6.328, 8.893], [6.229, 2.672, 6.783], [9.336, 7.932, 2.824], [1.563, 3.355, 7.692], [8.25, 1.423, 7.86], [6.288, 5.1, 7.428], [1.885, 5.278, 4.535], [5.765, 0.345, 2.3], [3.721, 4.262, 6.547], [3.834, 2.073, 1.539], [8.481, 6.481, 8.45], [7.738, 9.765, 5.692], [1.223, 0.344, 3.246], [9.148, 2.618, 10.436], [9.974, 6.88, 5.156], [10.54, 4.149, 5.951], [0.956, 8.949, 1.231], [5.427, 0.713, 4.773], [7.075, 2.666, 4.286], [9.006, 4.168, 7.981], [1.361, 3.745, 1.136], [8.523, 0.153, 1.485], [2.87, 0.468, 9.972], [0.788, 1.314, 8.717], [9.696, 9.522, 9.736], [9.771, 5.26, 2.848], [8.256, 5.217, 0.499], [5.613, 9.154, 10.412], [1.395, 8.2, 3.799], [3.259, 9.318, 7.69], [0.556, 0.974, 1.075], [6.961, 8.432, 3.564], [8.345, 7.768, 0.346], [4.05, 4.955, 1.416], [7.853, 7.331, 6.143], [0.321, 5.798, 10.429], [3.145, 10.072, 4.994], [1.695, 6.371, 2.074], [5.771, 5.417, 9.896], [0.293, 6.642, 7.711], [5.912, 0.166, 7.381], [0.736, 9.081, 6.67], [9.13, 1.96, 5.583], [3.257, 7.403, 0.579], [2.875, 6.94, 6.329], [9.789, 9.837, 4.382], [3.098, 2.296, 4.045], [5.465, 7.488, 8.065], [0.675, 3.037, 3.754], [4.047, 7.68, 3.348], [4.736, 1.918, 9.466], [6.939, 5.517, 3.396], [8.957, 2.831, 2.334], [1.018, 1.573, 5.995], [3.458, 1.501, 7.152], [8.265, 4.81, 5.476]], "Ta": [[2.509, 8.238, 2.18], [1.87, 7.964, 7.584]], "Ti": [[7.386, 4.982, 8.902], [6.545, 1.759, 8.444], [9.368, 5.751, 6.786], [7.936, 1.956, 1.015], [4.176, 10.355, 6.5], [8.56, 8.371, 4.609]]}}, "structure_relaxed_by_dft": {"cubic_cell_side_angstrom": 10.525, "positions_angstrom": {"Hf": [[5.036, 3.63, 0.133], [9.93, 7.391, 9.529], [9.879, 4.139, 0.956], [7.899, 6.56, 1.985], [5.001, 5.89, 3.055], [1.176, 10.298, 5.145], [6.329, 4.35, 5.424], [7.247, 1.18, 5.784], [2.316, 5.423, 0.238], [1.837, 2.098, 2.363], [4.956, 7.246, 10.105], [10.155, 9.921, 2.385], [9.25, 3.466, 4.249], [5.165, 9.414, 3.694], [4.694, 0.393, 0.486], [7.71, 9.583, 10.369], [5.108, 2.16, 3.288], [0.931, 10.356, 10.039], [10.094, 2.49, 7.337], [2.003, 3.354, 5.487]], "Nb": [[6.701, 8.536, 6.997], [0.651, 6.342, 3.77], [2.696, 2.15, 8.666], [4.303, 5.917, 7.027]], "O": [[6.812, 3.276, 9.481], [5.94, 6.888, 1.442], [6.279, 2.876, 1.567], [3.143, 3.788, 9.726], [4.874, 4.057, 3.927], [6.757, 0.867, 10.281], [7.627, 9.104, 8.453], [3.586, 9.782, 1.911], [1.284, 8.336, 9.355], [5.228, 8.863, 5.741], [5.211, 6.124, 5.318], [3.241, 6.355, 8.833], [6.223, 2.669, 6.774], [9.33, 7.903, 2.829], [1.56, 3.358, 7.663], [8.239, 1.406, 7.84], [6.282, 5.1, 7.396], [1.878, 5.244, 4.522], [5.745, 0.344, 2.309], [3.723, 4.248, 6.53], [3.837, 2.093, 1.519], [8.452, 6.48, 8.438], [7.734, 9.733, 5.693], [1.249, 0.318, 3.224], [9.117, 2.608, 10.407], [9.967, 6.861, 5.156], [10.523, 4.107, 5.934], [0.94, 8.935, 1.214], [5.428, 0.71, 4.781], [7.051, 2.663, 4.28], [8.977, 4.163, 7.962], [1.349, 3.731, 1.122], [8.479, 0.15, 1.51], [2.858, 0.483, 9.956], [0.783, 1.33, 8.692], [9.653, 9.529, 9.742], [9.744, 5.246, 2.822], [8.208, 5.191, 0.473], [5.598, 9.135, 10.415], [1.387, 8.187, 3.793], [3.272, 9.3, 7.697], [0.527, 0.979, 1.076], [6.941, 8.395, 3.573], [8.339, 7.751, 0.358], [4.033, 4.976, 1.398], [7.843, 7.295, 6.13], [0.298, 5.799, 10.413], [3.174, 10.034, 4.964], [1.683, 6.37, 2.072], [5.73, 5.406, 9.847], [0.299, 6.617, 7.696], [5.91, 0.154, 7.375], [0.765, 9.033, 6.655], [9.113, 1.942, 5.561], [3.227, 7.404, 0.557], [2.913, 6.949, 6.279], [9.78, 9.824, 4.379], [3.104, 2.267, 4.028], [5.461, 7.468, 8.072], [0.677, 3.01, 3.737], [4.043, 7.678, 3.324], [4.722, 1.922, 9.434], [6.935, 5.488, 3.396], [8.929, 2.828, 2.329], [1.018, 1.54, 5.976], [3.455, 1.512, 7.115], [8.265, 4.8, 5.467]], "Ta": [[2.497, 8.24, 2.167], [1.9, 7.908, 7.583]], "Ti": [[7.374, 4.974, 8.911], [6.536, 1.759, 8.422], [9.339, 5.751, 6.787], [7.908, 1.953, 1.023], [4.175, 10.331, 6.494], [8.551, 8.353, 4.611]]}}, "run_times": ["melt and quench on the learned potential PET-MAD-S 1.6 (with VASP's single points, to correct its pressure), 6 runs (99 to 103 atoms): 6,605 to 9,745 s each on 4 vCPUs (AMD EPYC).", "r²SCAN+rVV10 relaxation in VASP, 6 runs (99 to 103 atoms): 577 to 2,029 s each on 16 vCPUs (AMD EPYC).", "r²SCAN response to a field in VASP, 4 runs (99 to 103 atoms): 1,761 to 3,151 s each on 16 vCPUs (AMD EPYC, Intel Xeon).", "r²SCAN+rVV10 force constants in VASP, 4 runs (99 to 103 atoms): 647 to 3,408 s each on 16 vCPUs (AMD EPYC, Intel Xeon).", "r²SCAN+rVV10 elastic constants in VASP, 6 runs (99 to 103 atoms): 1,061 to 3,036 s each on 16 vCPUs (AMD EPYC).", "HSE06 levels in VASP, 4 runs (99 to 103 atoms): 232 to 411 s each on 16 vCPUs (AMD EPYC).", "r²SCAN optical spectrum in VASP, 4 runs (99 to 103 atoms): 620 to 3,071 s each on 16 vCPUs (AMD EPYC)."]}